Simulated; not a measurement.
{"formula": "C4H6N6O6", "space_group": "P-1", "property": "spin–orbit splittings at the band edges", "method": {"name": "r²SCAN with spin–orbit coupling", "program": "dft", "known_error": "In our tests on 11 semiconductors with no atom heavier than tellurium, r²SCAN's split-off energies were typically 5% under the measured ones (in Carrier and Wei, arXiv:cond-mat/0403409), while its gaps are usually too narrow, and its spin splittings have had only one test against measurement (Sakano et al., arXiv:1205.3005)."}, "notes": ["The bands, and so the gap, were made self-consistent with spin–orbit coupling, with no atom moved.", "The crystal has an inversion, which with time reversal keeps every level twofold, so no band's spins are split.", "Coordinates of k are in the reciprocal axes of the conventional cell.", "The remaining notes are on the crystal's structure and ground state.", "In a crystal of molecules, the gap in r²SCAN+rVV10 was typically 35 to 45% narrower than by G₀W₀ in our tests."], "structure": {"cell": {"a": 4.903, "b": 9.23, "c": 9.316, "alpha": 99.86, "beta": 99.1, "gamma": 99.57}, "sites": [["C", "2i", 0.0119, 0.0739, 0.4911], ["C", "2i", 0.0184, 0.4264, 0.9962], ["C", "2i", 0.1483, 0.6278, 0.9077], ["C", "2i", 0.1622, 0.8672, 0.4175], ["H", "2i", 0.2561, 0.1974, 0.3627], ["H", "2i", 0.2714, 0.3013, 0.8738], ["H", "2i", 0.2411, 0.0536, 0.8967], ["H", "2i", 0.2504, 0.4523, 0.4013], ["H", "2i", 0.4614, 0.0895, 0.7978], ["H", "2i", 0.4631, 0.4159, 0.2985], ["O", "2i", 0.0609, 0.8616, 0.9344], ["O", "2i", 0.1004, 0.6323, 0.4595], ["O", "2i", 0.3219, 0.3712, 0.3487], ["O", "2i", 0.337, 0.7999, 0.7833], ["O", "2i", 0.3584, 0.1352, 0.8682], ["O", "2i", 0.3958, 0.6926, 0.3178], ["N", "2i", 0.1868, 0.7718, 0.8719], ["N", "2i", 0.1878, 0.0956, 0.3948], ["N", "2i", 0.1948, 0.4002, 0.9005], ["N", "2i", 0.2249, 0.7219, 0.3959], ["N", "2i", 0.2749, 0.5223, 0.8468], ["N", "2i", 0.2802, 0.971, 0.35]], "relaxed_in": "r²SCAN+rVV10", "starting_structure": "a measured one from the Crystallography Open Database"}, "values": {"r²SCAN_gap_without_the_coupling_eV": 2.3, "r²SCAN_gap_with_the_coupling_eV": 2.3, "valence_top_at": "zone-boundary point k = (−0.5, 0.5, 0.5)", "conduction_bottom_at": "zone-boundary point k = (−0.5, 0.5, 0.5)", "valence_spin_splitting_meV": 0, "valence_spin_splitting_coefficient_α_eV_Å": 0, "conduction_spin_splitting_meV": 0, "conduction_spin_splitting_coefficient_α_eV_Å": 0}, "ground_state": {"method": "r²SCAN+rVV10", "program": "dft", "energy_above_hull_meV_per_atom": 493, "magnetic_order": "none"}, "notes_on_the_results": {"notes": ["Without the coupling, neither edge is a threefold level that lies clear of the other bands, so no split-off energy is given.", "The remaining notes are on the crystal's structure and ground state.", "Its volume ends 10% smaller than in the measured structure from which it began. The calculation leaves out thermal and zero-point expansion."]}, "run_times": {"this_property": ["r²SCAN single point, 2 runs (44 atoms): 6 s (24 k-points) and 14 s (108 k-points) on 16 vCPUs (AMD EPYC).", "r²SCAN single point with band energies, 3 runs (44 atoms, 24 k-points): from 9 s (bands at 24 k-points) to 22 s (bands at 101 k-points) on 16 vCPUs (AMD EPYC), summing to 41 s.", "r²SCAN+SOC single point with band energies (44 atoms, 24 k-points, with a search for the band edges over many further k-points): 18 s on 16 vCPUs (AMD EPYC).", "Together these used 21 vCPU-minutes."]}}